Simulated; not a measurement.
{"step": "SiH3N(CH3)2* → N(CH3)2* + SiH3*", "covered_by": "iPr-dad*, 1 in the cell, or 0.6 a nm²", "abbreviations": {"iPr-dad": "1,4-diisopropyl-1,4-diazabutadiene, C8H16N2"}, "face": "NiSi(111)", "about": "Part of a network of reactions for the thermal atomic layer deposition of NiSi on itself. The slab was cut from the crystal at rev-vdW-DF2's lattice (a = 5.156, b = 3.364, c = 5.600 Å), and is 8.2 Å thick, with its lowest 57% of atoms held and Ni and Si outermost. In rev-vdW-DF2 it had the lowest surface energy, by only 1 to 3%, of 39 endings of 9 low-index faces that aren't polar, each in its smallest cell, at chemical potentials midway between those of the film's equilibria with its two neighbouring solids. In rev-vdW-DF2's tests of this slab with Cl, CO and an adatom, a finer k-mesh than the energies' moved an energy of adsorption by up to 0.01 eV (0.8%), a wider cell (where the site was the same) by 0.009 eV (0.7%), and more held layers by 0.03 eV (2.3%), where the percentages are of those energies' mean size.", "method": "Plane-wave PAW DFT in our DFT code. rev-vdW-DF2 made the structures and vibrations, from starts that learned potentials proposed, and r²SCAN+rVV10, optB88-vdW and RPBE are single points on those structures. optB88-vdW is close kin to rev-vdW-DF2, so their agreement shows little. RPBE has no dispersion, so it binds large fragments too weakly, to the slab and to each other. A star marks what is adsorbed. Energies are electronic, with no zero-point energy unless they say so. PET-MAD ran with D3 dispersion. The slab is Ni56Si64, with its lowest 68 atoms held, in a cell of 1.54 nm² by 25 Å, with a dipole correction. Its k-mesh is 2×2 shifted for structures and 3×3 shifted for energies, which are extrapolated from a Gaussian smearing of 0.2 eV. Each energy had a search for lower electronic states. rev-vdW-DF2's also tested for a magnet, and the other methods have spin only where it found one. In a bond or a structure the slab's atoms are marked (s) and the layer's (l), and z is from the slab's highest atom under the layer alone. Atoms count as bonded within 1.22 times the sum of their covalent radii plus 0.1 Å, and hollows of different stacking aren't told apart. Wavenumbers are with the slab held still, so by the reduced mass the stretch of a bond to one of its atoms is too low, by up to about half where that atom is much the lighter. The layer is held still too, so the stretch of a heavy atom's bond to one of its light atoms can be several times too low. The layer's copies are spectators, and whatever the equation names is added to them. Every structure has that same count, which stay whole on the slab but are arranged anew, and its energy is taken against the layer alone, as its own search arranged it, which needn't be the lowest way. What is added can squeeze the spectators into the rest of a small cell, which can cost more than on a wide face at this coverage. Only a metal atom that is added, bare or in a complex, may bond to spectators, and not if one of its ligands is their like. Any other bond to one counts as another species, and so as another step. Whether such a layer would form, or last at a process's temperature, isn't tested here. Each reactant and product is at its lowest found, in a cell of its own with the whole layer. But SiH3N(CH3)2* was sought by landing the free molecule, so a lower form may lie behind a barrier. A path may pass through such a form, and the values still count from the given one.", "the_layer_alone_in_rev-vdW-DF2": {"copies_by_their_bonds": {"C to 1 Si; N to 1 Si (×2)": 1}}, "search": "The learned potential PET-MAD began 18 scans and 40 guesses with the bonds half made, tried tops in 112 further arrangements of the spectators, and refined the lowest. DFT tried 1 of its lowest paths, and a lower one may exist. Moves between sites, of the spectators too, are taken to be faster than the step.", "known_errors": ["Against 15 barriers of small molecules on Ru, Rh, Ir and NiAl, derived from measurements (three are those of functionals that match molecular beams, one of them RPBE), the mean absolute error was 0.41 eV (46% of the mean size) in rev-vdW-DF2, 0.50 (55%) in r²SCAN+rVV10, 0.35 (39%) in optB88-vdW and 0.16 (18%) in RPBE. On average rev-vdW-DF2 put the 7 from the gas 0.56 eV (77%) too low, the 5 splittings on the surface 0.29 eV (31%) too low and the 3 recombinations 0.28 eV (22%) too high. In rev-vdW-DF2, 29 differences between them of over 0.2 eV (0.87 on average) were 58% off, and 86% had the right sign. So rev-vdW-DF2 missed our pass mark (0.2 eV and 25%, with differences under 50% off and 85% right in sign). RPBE met it. Trends between faces are barely tested. No measured case had a halogen, a precursor or a large ligand, or was on Mo or a silicide.", "That check is of clean faces. Among spectators only two values were checked, water's binding among O on Ru and CO's barrier to burning among O on Rh (with 0.44 of a layer, against the measured 0.5), and the mean absolute error was 0.18 eV (20% of the mean size) in rev-vdW-DF2, 0.33 (37%) in r²SCAN+rVV10, 0.18 (21%) in optB88-vdW and 0.27 (30%) in RPBE. These are too few for a pass.", "A lower arrangement may exist. A fragment that is no step's reactant has seldom had such a start.", "Of 161 random states and tops on covered faces, a search twice as long from another seed found one lower by over 0.1 eV for 29 (18%), by 1.12 eV at most, and only a higher one for 25. It found one for 1 of the 2 that had none.", "In 14 random cases with no spin in the narrower cells, VASP's r²SCAN+rVV10 gave the saddles' heights over their two ends within 0.008 eV of this program's on average (1.0% of their mean size), and 0.04 eV at worst."], "outcome": "The top is a saddle that was converged on DFT's forces, with a negative curvature along its mode. DFT relaxations from its two sides gave the structures before and after it. Those could stop at 0.05 eV/Å, so either may be a shelf and no true minimum.", "top_above_the_reactants_eV": {"covered": {"rev-vdW-DF2": 0.01, "r²SCAN+rVV10": 0.01, "optB88-vdW": -0.01, "RPBE": -0.02, "range": "0.03 eV, of values near zero (0.02 eV without RPBE)"}}, "top_above_the_free_molecule_eV": {"covered": {"rev-vdW-DF2": -1.26, "r²SCAN+rVV10": -1.52, "optB88-vdW": -1.22, "RPBE": 0.06, "range": "1.58 eV, 156% of their mean size (0.30 eV without RPBE)", "signs": "differ, but only by RPBE's"}, "clean": {"rev-vdW-DF2": -1.34, "r²SCAN+rVV10": -1.62, "optB88-vdW": -1.28, "RPBE": -0.19}}, "rise_of_the_top_from_the_clean_face_eV": {"rev-vdW-DF2": 0.08, "r²SCAN+rVV10": 0.1, "optB88-vdW": 0.06, "RPBE": 0.25, "range": "0.19 eV, 155% of their mean size (0.04 eV without RPBE)", "signs": "agree"}, "entrance": "PET-MAD pressed the molecule through the layer onto the slab and lifted it off in several ways, and DFT relaxed only the highest point of the lowest one or two, with the height of its centre held and springs that keep its bonds from stretching far, which can raise it. A point whose layer then moved by over 0.8 Å is passed over, so the easiest way in may be lower. It lay 4.0 Å from the slab, and at -0.36 eV against the free molecule in rev-vdW-DF2. So no clear barrier over the gas was seen, but the potential may hide one further in. The layer moved by up to 0.7 Å in that relaxation, so a point further in may lie higher.", "rates": {"about": "By transition-state theory, at kT/h over the highest in free energy of the top and the two sides, with no tunnelling, diffusion or count of equivalent paths. Where two fragments meet, a constant is per site, and is to be multiplied by both coverages. The adsorbate's atoms vibrate harmonically on a rigid slab, with imaginary modes and those under 50 cm⁻¹ raised to that, which understates the entropy of what is loosely bound. They leave out the layer's own vibrations and the entropy of its arrangements. The products apart have no energy here, so no rise to them is counted.", "°C": [200, 300, 400], "forward": {"rev-vdW-DF2_zero_point_change_to_the_top_eV": -0.02, "rev-vdW-DF2_prefactor_over_the_top_at_300_°C_per_s": "5.5e+12", "log10_rate_constant_per_s": {"rev-vdW-DF2": [12.8, 12.8, 12.8], "r²SCAN+rVV10": [12.8, 12.8, 12.8], "optB88-vdW": [13.0, 13.0, 13.0], "RPBE": [13.0, 13.0, 13.0], "range": [0.2, 0.2, 0.2], "range_without_RPBE": [0.2, 0.2, 0.2]}}, "from_the_gas": {"about": "Of an ideal gas that is trapped at every collision, and then either leaves or takes this step, on 15 sites a nm². It assumes a free way to where the path begins, which may be a ready hole in the layer, so the real chance may be orders of magnitude lower.", "collisions_per_site_and_s_at_10_Pa": [9300.0, 8500.0, 7800.0], "log10_chance_per_collision_if_the_way_in_is_free": {"rev-vdW-DF2": [0.0, 0.0, 0.0], "r²SCAN+rVV10": [0.0, 0.0, 0.0], "optB88-vdW": [0.0, 0.0, 0.0], "RPBE": [-6.9, -6.6, -6.4], "range": [6.9, 6.6, 6.4], "range_without_RPBE": [0.0, 0.0, 0.0]}}}, "in_rev-vdW-DF2": {"apart": {"SiH3N(CH3)2*": "N to 1 Si; Si to 1 Ni and 1 Si; H to 1 Ni", "SiH3*": "Si to 1 Si"}, "along_the_path": {"before": {"eV_against_the_top_on_the_structures_mesh": -0.01, "parting_N5–Si10_Å": 2.18, "bonded": "N to 1 Si; Si to 1 Ni and 1 Si; H to 1 Ni"}, "top": {"eV_against_the_top_on_the_structures_mesh": 0.0, "parting_N5–Si10_Å": 2.55, "bonded": "N to 1 Si; Si to 1 Ni and 1 Si; H to 1 Ni"}, "after": {"eV_against_the_top_on_the_structures_mesh": -0.04, "parting_N5–Si10_Å": 3.42, "bonded": "N to 1 Si; Si to 1 Ni and 1 Si; H to 1 Ni"}}, "at_the_top": {"bonds_to_the_slab_Å": {"N5–Si(s)": [1.82], "Si10–Si(s)": [2.38], "Si10–Ni(s)": [2.42], "H11–Ni(s)": [1.62]}, "own_bonds_Å": {"C1–N5": 1.47, "N5–C6": 1.47, "Si10–H11": 1.69, "Si10–H12": 1.51, "Si10–H13": 1.5}, "bader_charge_e": -0.74, "bader_charges_e": {"C1": 0.31, "N5": -1.37, "C6": 0.31, "Si10": 1.75}, "work_function_eV": {"the_layer_alone": 3.88, "with_it": 3.65}, "wavenumbers_cm-1": "23i 101 121 142 170 203 209 276 288 297 337 428 512 521 627 820 891 909 1027 1068 1119 1120 1203 1207 1380 1404 1409 1422 1424 1443 1453 2055 2079 2881 2886 2945 2948 2994 2996", "to_the_nearest_spectators_Å": ["H3–H(l) 2.48"], "structure_Å": "C1 0.00 0.00 2.58; H2 0.51 -0.96 2.80; H3 -0.93 -0.23 2.04; H4 -0.25 0.49 3.53; N5 0.84 0.90 1.78; C6 2.01 1.31 2.56; H7 1.67 1.74 3.52; H8 2.67 0.45 2.78; H9 2.59 2.07 2.03; Si10 -0.54 3.04 1.56; H11 -1.26 4.57 1.49; H12 -1.29 2.72 2.83; H13 0.83 3.53 1.92; Si(s) 1.14 0.45 0.04; Si(s) -1.78 2.10 -0.24; Ni(s) -1.31 4.60 -0.13; H(l) -2.48 -0.81 3.89"}}, "notes": ["Some of the clean face's values are from a cell of another width."], "doubts": ["Some of these results are doubtful; see the notes after them."], "notes_on_the_results": {"doubts": ["In rev-vdW-DF2 1 of 6 starts of SiH3N(CH3)2* didn't stay as they were. The lowest of those became SiH2N(CH3)2* + H*, 0.18 eV below the given state, which may be short-lived."]}, "run_times": ["a search for a fragment's layers with the learned potential PET-MAD (276 atoms): 7,691 s on 16 vCPUs (AMD EPYC).", "anneals by molecular dynamics, and relaxations with a learned potential, and not DFT (146 atoms): 81 s on one shared H100.", "relaxations with a learned potential, and not DFT (146 atoms): 2 s on one shared H100.", "rev-vdW-DF2 relaxation of a slab in our DFT code, 4 runs (146 atoms): 213 to 655 s each on 16 vCPUs (AMD EPYC).", "rev-vdW-DF2 single point on a slab in our DFT code, with a search for lower electronic states, 4 runs (146 to 159 atoms): 151 to 984 s each on 16 vCPUs (AMD EPYC, Intel Xeon).", "a search for a fragment's poses with the learned potential PET-MAD (133 atoms): 1,913 s on 16 vCPUs (Intel Xeon).", "a search for a step's saddles with the learned potential PET-MAD, 2 runs (133 to 159 atoms): 2,171 to 8,733 s each on 16 vCPUs (Intel Xeon).", "a search for a fragment's poses among spectators with the learned potential PET-MAD (159 atoms): 1,762 s on 16 vCPUs (AMD EPYC).", "rev-vdW-DF2 search for a saddle and its ends in our DFT code, with the learned potential PET-MAD choosing the steps (159 atoms): 850 s on 16 vCPUs (Intel Xeon).", "r²SCAN+rVV10 single point on a slab in our DFT code, with a search for lower electronic states, 2 runs (146 to 159 atoms): 288 to 294 s each on 16 vCPUs (AMD EPYC).", "optB88-vdW single point on a slab in our DFT code, with a search for lower electronic states, 2 runs (146 to 159 atoms): 102 to 265 s each on 16 vCPUs (AMD EPYC, Intel Xeon).", "RPBE single point on a slab in our DFT code, with a search for lower electronic states, 2 runs (146 to 159 atoms): 61 to 93 s each on 16 vCPUs (AMD EPYC).", "rev-vdW-DF2 force constants of an adsorbate by finite differences in our DFT code, 3 runs (159 atoms): 716 to 2,055 s each on 16 vCPUs (AMD EPYC, Intel Xeon)."]}